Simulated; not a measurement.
{"formula": "Tl2HgIn2Cl6", "space_group": "P-1", "property": "relaxed structure and formation energy", "method": {"name": "r²SCAN+rVV10", "program": "our DFT code"}, "notes": ["The values with spin–orbit coupling rest on a further run, with no atom moved. All the others leave it out. In our tests on six compounds, our DFT code and VASP differed by 0.01 eV per atom on average in the coupling's effect on the formation energy.", "The hull is built from a list of measured and predicted phases of these elements, in the same method. Most of those were relaxed by a learned potential and then loosely by DFT, which in a few left the potential's cell as it was.", "Without spin–orbit coupling, which lowers free atoms of Tl, Pb, Bi and Po, the cohesive energy is too high.", "A label such as Cl1 counts that element's sites, in the structure's order.", "Our list of phases has no other structure of this formula, so none was compared.", "Without spin–orbit coupling, the gap in r²SCAN+rVV10 of a halide of Tl or Pb is typically about 10% too narrow."], "caution": "Some of these results are doubtful; see the notes after them.", "values": {"formation_energy_eV_per_atom": -1.145, "energy_above_hull_meV_per_atom": 42, "cohesive_energy_eV_per_atom": 2.84, "band_gap_eV": 1.93, "gap_is_direct": false, "least_direct_gap_eV": 2.05, "density_g_per_cm3": 5.8, "volume_Å3_per_atom": 27.38, "magnetic_order": "none", "formation_energy_with_spin_orbit_eV_per_atom": -1.104, "band_gap_with_spin_orbit_eV": 1.91, "least_direct_gap_with_spin_orbit_eV": 2.01, "dimensions_of_bonding": 3, "is_polar": false, "nearest_neighbours_Å": {"In–Cl": 2.47, "Tl–Cl": 3.09, "Tl–Hg": 3.35}, "neighbours": {"Tl": "7 Cl at 3.09 to 3.69 Å and 1 Hg at 3.35 Å [3 more Cl at 3.88 to 4.00 Å]", "Hg": "2 Tl at 3.35 Å and 2 In at 3.43 Å", "In": "4 Cl at 2.47 to 2.83 Å, 1 In at 2.81 Å and 1 Hg at 3.43 Å [InCl₄, all to one side, with angles of 81 to 165°]", "Cl1": "1 In at 2.57 Å and 3 Tl (1 at 3.09, 1 at 3.15 and 1 at 3.21 Å)", "Cl2": "1 In at 2.47 Å and 3 Tl (1 at 3.18, 1 at 3.34 and 1 at 3.45 Å)", "Cl3": "2 In at 2.49 and 2.83 Å (93° apart) and 1 Tl at 3.69 Å"}, "lowest_mixture_of_other_formulas": [{"formula": "Tl3InCl6", "space_group": "P4_2/m", "share_of_atoms": 0.606, "formation_energy_eV_per_atom": -1.358, "structure_is_by_analogy": true}, {"formula": "In7Cl9", "space_group": "Pa-3", "share_of_atoms": 0.242, "formation_energy_eV_per_atom": -1.137, "structure_is_from": "the Materials Project"}, {"formula": "Hg", "share_of_atoms": 0.091}, {"formula": "InCl3", "space_group": "C2/m", "share_of_atoms": 0.061, "formation_energy_eV_per_atom": -1.461, "structure_is_by_analogy": true}], "energy_above_that_mixture_meV_per_atom": 42}, "structure": {"cell": {"a": 5.318, "b": 9.551, "c": 7.025, "alpha": 117.12, "beta": 94.52, "gamma": 103.76}, "sites": [["Tl", "2i", 0.203, 0.411, 0.2127], ["Hg", "1a", 0, 0, 0], ["In", "2i", 0.1404, 0.891, 0.4926], ["Cl", "2i", 0.1985, 0.3962, 0.7554], ["Cl", "2i", 0.3395, 0.7515, 0.657], ["Cl", "2i", 0.4143, 0.8408, 0.2107]], "relaxed_in": "r²SCAN+rVV10", "before_relaxation": {"source": "a calculated one from the Alexandria database", "space_group": "P-1", "cell": {"a": 5.855, "b": 8.889, "c": 9.165, "alpha": 116.76, "beta": 105.64, "gamma": 94.65}, "sites": [["Tl", "2i", 0.3223, 0.4452, 0.1955], ["Hg", "1a", 0, 0, 0], ["In", "2i", 0.1291, 0.8719, 0.4477], ["Cl", "2i", 0.166, 0.4073, 0.8168], ["Cl", "2i", 0.2863, 0.712, 0.5954], ["Cl", "2i", 0.4002, 0.849, 0.2764]]}}, "notes_on_the_results": {"notes": ["DFT reaches this structure both by itself and after a learned potential has taken the relaxation's first steps. No distortion of lower symmetry was looked for, except any that an order of spins or orbitals brings, so the crystal may be unstable against one.", "The crystal's relaxation moved far from the starting structure.", "Through its 7 Cl, Tl shares edges with 6 Tl and 2 In, and corners with 4 In. Through its 4 Cl, In shares edges with 2 Tl and 1 In, and corners with 4 Tl. That count leaves out Hg.", "The formation energy is relative to hcp Tl, solid Hg, fcc In and Cl₂ molecules.", "No moments survive from a start with parallel spins.", "The band gap is indirect, from the zone-boundary point k = (0, 0.5, 0) to the zone-boundary point k = (0.5, −0.5, 0). The least direct gap lies at Γ. Here k is in the reciprocal axes of the conventional cell."], "on_the_method": {"known_error": "On compounds with a large volume per atom in our tests, it missed measured formation enthalpies by 0.06 eV per atom and volumes by 1.7% on average. Its competing phases and elements may have used any of our builds. Put on one zero, their energies agreed within 0.13 meV per atom in nine of ten, but about one magnetic run in fifty ended in another state."}}, "run_times": {"relaxation_and_ground_state": ["The learned potential PET-MAD, first guess at the structure, which DFT may not use (11 atoms): 16 s on 4 vCPUs (Intel Xeon).", "Our DFT code, r²SCAN+rVV10 single point, 2 runs (11 atoms, 36 k-points, spin-polarised): 9 to 15 s each on 16 vCPUs (Intel Xeon).", "Our DFT code, r²SCAN+rVV10 single point (11 atoms, 24 k-points): 11 s on 4 vCPUs (Intel Xeon).", "Our DFT code, r²SCAN+rVV10 relaxation, 5 runs (11 atoms): from 11 s (24 k-points, 9 steps) to 16 s (36 k-points, 9 steps) on 16 vCPUs (Intel Xeon), summing to 68 s.", "Our DFT code, r²SCAN+rVV10 single point with band energies, 2 runs (11 atoms, 36 k-points): 9 s (bands at 52 k-points) and 13 s (bands at 132 k-points) on 16 vCPUs (Intel Xeon).", "Our DFT code, r²SCAN+rVV10+SOC single point with band energies (11 atoms, 24 k-points, bands at 12 k-points): 14 s on 16 vCPUs (Intel Xeon).", "Together these used 36 vCPU-minutes."]}}